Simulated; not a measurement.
{"formula": "RbAgBaI4", "space_group": "P2_1/m", "property": "relaxed structure and formation energy", "method": {"name": "r²SCAN+rVV10", "program": "our DFT code"}, "notes": ["A learned potential took the relaxation's first steps, and DFT finished it. No distortion of lower symmetry was looked for, except any that an order of spins or orbitals brings, so the crystal may be unstable against one.", "The values with spin–orbit coupling rest on a further run, with no atom moved. All the others leave it out. In our tests on six compounds, our DFT code and VASP differed by 0.01 eV per atom on average in the coupling's effect on the formation energy.", "The hull is built from a list of measured and predicted phases of these elements, in the same method. Most of those were relaxed by a learned potential and then loosely by DFT, which in a few left the potential's cell as it was.", "In our tests the cohesive energies of 22 transition metals missed by 0.4 eV per atom on average, and a compound carries its elements' errors in proportion.", "A label such as I1 counts that element's sites, in the structure's order.", "Our list of phases has no other structure of this formula, so none was compared.", "r²SCAN+rVV10 puts Cu's and Ag's filled d levels too high, so such a compound's gap is typically 1 to 2 eV too narrow, and can close.", "With spin–orbit coupling a gap in r²SCAN+rVV10 is usually too narrow, so it needn't be nearer the real one than the gap without."], "values": {"formation_energy_eV_per_atom": -1.447, "energy_above_hull_meV_per_atom": 28, "cohesive_energy_eV_per_atom": 3.17, "band_gap_eV": 3.29, "gap_is_direct": true, "least_direct_gap_eV": 3.29, "density_g_per_cm3": 4.77, "volume_Å3_per_atom": 41.7, "magnetic_order": "none", "formation_energy_with_spin_orbit_eV_per_atom": -1.431, "band_gap_with_spin_orbit_eV": 3.12, "least_direct_gap_with_spin_orbit_eV": 3.12, "dimensions_of_bonding": 3, "is_polar": false, "nearest_neighbours_Å": {"Ag–I": 2.77, "Ba–I": 3.43, "Rb–I": 3.58}, "neighbours": {"Rb": "8 I (6 at 3.58 to 3.77 and 2 at 4.26 Å) and 1 Ag at 4.19 Å [1 more I at 4.67 Å]", "Ag": "4 I (1 at 2.77, 1 at 2.80 and 2 at 2.85 Å) [AgI₄ tetrahedron, angles 95 to 121°]", "Ba": "8 I (6 at 3.43 to 3.53 and 2 at 4.26 Å) and 2 Ag at 3.83 and 4.27 Å [1 more I at 4.95 Å]", "I1": "1 Ag at 2.80 Å, 3 Ba (1 at 3.43 and 2 at 4.26 Å) and 1 Rb at 3.58 Å", "I2": "1 Ag at 2.77 Å, 1 Ba at 3.46 Å and 3 Rb (1 at 3.69 and 2 at 4.26 Å)", "I3": "1 Ag at 2.85 Å, 2 Ba at 3.48 and 3.53 Å and 2 Rb at 3.69 and 3.77 Å"}, "lowest_mixture_of_other_formulas": [{"formula": "RbBa2I5", "space_group": "P2_1/c", "share_of_atoms": 0.571, "formation_energy_eV_per_atom": -2.012, "structure_is_from": "the Materials Project"}, {"formula": "AgI", "space_group": "P6_3mc", "share_of_atoms": 0.214, "formation_energy_eV_per_atom": -0.269, "structure_is_from": "the Materials Project"}, {"formula": "Rb2AgI3", "space_group": "Pnma", "share_of_atoms": 0.214, "formation_energy_eV_per_atom": -1.249, "structure_is_from": "the Materials Project"}], "energy_above_that_mixture_meV_per_atom": 28}, "structure": {"cell": {"a": 7.75, "b": 8.019, "c": 9.928, "beta": 108.87}, "sites": [["Rb", "2e", 0.2204, 0.25, 0.0522], ["Ag", "2e", 0.7613, 0.25, 0.6856], ["Ba", "2e", 0.2391, 0.25, 0.5607], ["I", "2e", 0.5646, 0.25, 0.3943], ["I", "2e", 0.5832, 0.25, 0.8866], ["I", "4f", 0.0221, 0.512, 0.7343]], "relaxed_in": "r²SCAN+rVV10", "before_relaxation": {"source": "a calculated one from the Alexandria database", "space_group": "P2_1/m", "cell": {"a": 7.957, "b": 8.307, "c": 10.182, "beta": 108.4}, "sites": [["Rb", "2e", 0.2308, 0.25, 0.0537], ["Ag", "2e", 0.7661, 0.25, 0.6835], ["Ba", "2e", 0.2332, 0.25, 0.5585], ["I", "2e", 0.5577, 0.25, 0.3998], ["I", "2e", 0.5735, 0.25, 0.8724], ["I", "4f", 0.0173, 0.5101, 0.7295]]}}, "notes_on_the_results": {"notes": ["Through its 4 I, Ag shares edges with 4 Ba. Through its 8 I, Ba shares edges with 4 Ag and 4 Ba, and corners with 2 Ba. That count leaves out Rb.", "The formation energy is relative to bcc Rb, fcc Ag, bcc Ba and solid I₂.", "No moments survive from a start with parallel spins.", "The band gap is direct, at Γ. The valence bands are as high at the zone-boundary point k = (0.5, 0, 0), to within 0.01 eV. Here k is in the reciprocal axes of the conventional cell."], "on_the_method": {"known_error": "On compounds with a large volume per atom in our tests, it missed measured formation enthalpies by 0.06 eV per atom and volumes by 1.7% on average. Its competing phases and elements may have used any of our builds. Put on one zero, their energies agreed within 0.13 meV per atom in nine of ten, but about one magnetic run in fifty ended in another state."}}, "run_times": {"relaxation_and_ground_state": ["The learned potential PET-MAD, first guess at the structure, which DFT may not use (14 atoms): 16 s on 4 vCPUs (Intel Xeon).", "Our DFT code, r²SCAN+rVV10 single point (14 atoms, 3×3×3 k-mesh, spin-polarised): 6 s on 16 vCPUs (AMD EPYC).", "Our DFT code, r²SCAN+rVV10 single point (14 atoms, 12 k-points): 17 s on 4 vCPUs (Intel Xeon).", "Our DFT code, r²SCAN+rVV10 relaxation, 2 runs (14 atoms): 20 s (72 k-points, 2 steps) and 21 s (3×3×3 k-mesh, 8 steps) on 16 vCPUs (Intel Xeon).", "Our DFT code, r²SCAN+rVV10 single point with band energies, 2 runs (14 atoms, 3×3×3 k-mesh): 14 s (bands at 21 k-points) and 22 s (bands at 55 k-points) on 16 vCPUs (Intel Xeon).", "Our DFT code, r²SCAN+rVV10+SOC single point with band energies, 2 runs (14 atoms, 12 k-points): 13 s (with a search for the band edges over many further k-points) and 19 s (bands at 11 k-points) on 16 vCPUs.", "Together these used 33 vCPU-minutes."]}}